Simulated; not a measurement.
{"formula": "SrTb2Fe2O7", "space_group": "P4_2/mnm", "property": "effective masses", "method": {"name": "r²SCAN+U without spin–orbit coupling or phonons, as the bare bands' conductivity masses, averaged over each edge's carriers at 300 K", "program": "Our DFT code and BoltzTraP2 26.3.1"}, "notes": ["A carrier's mass is the harmonic mean over directions.", "The distance to the next band is the least at one k-point, among the states within 0.1 eV of the edge.", "Real 4f levels, which are left out, can lie within the gap, and then take the place of a band edge.", "The moments are held in their order, which a real crystal may have lost at 300 K. Another order, even of nearly the same energy, can halve or double a heavy mass.", "Values are capped at 50 mₑ. A heavier mass is only rough, and the interpolation's noise can make it far too light.", "These masses can depend strongly on the U, and with the same U two codes differed by a quarter in one of our tests. Real carriers in such a crystal may hop as small polarons, which are left out.", "The remaining notes are on the crystal's structure and ground state.", "Tb is calculated as trivalent, with its 4f electrons held in the core, so their moment and levels are left out. Its PAW file is pslibrary's, regenerated with an added f projector that was set by agreement with VASP.", "Tb's filled 4f level can really lie above the anions' bands, and narrow the gap greatly.", "In our tests on oxides, the gap in r²SCAN with a U missed measured ones by 0.5 eV on average, and was about as often too wide as too narrow.", "r²SCAN+U can choose the wrong magnetic order, or give one to a crystal that really has none."], "caution": "Some of these results are doubtful; see the notes after them.", "structure": {"cell": {"a": 5.514, "c": 19.5}, "sites": [["Sr", "4f", 0.2396, 0.2396, 0], ["Tb", "8j", 0.2235, 0.2235, 0.183], ["Fe", "8j", 0.2411, 0.2411, 0.4006], ["O", "4e", 0, 0, 0.091], ["O", "4e", 0, 0, 0.3713], ["O", "4g", 0.2918, 0.7082, 0], ["O", "8h", 0, 0.5, 0.1105], ["O", "8j", 0.3118, 0.3118, 0.2899]], "relaxed_in": "r²SCAN+U (U = 2.5 eV on Fe)", "starting_structure": "a calculated one from the Materials Project"}, "values": {"electron_mass_mₑ": 14, "electron_masses_by_direction_mₑ": {"in the ab plane": 13, "along c": 19}, "electron_density_of_states_mass_mₑ": 7.9, "effective_density_of_conduction_states_at_300_K_per_cm3": 5.6e+20, "conduction_bottom_at": "Γ", "distance_to_the_next_conduction_band_of_its_spin_eV": 0.0, "hole_mass_mₑ": 1.4, "hole_masses_by_direction_mₑ": {"in the ab plane": 0.92, "along c": "over 50"}, "hole_density_of_states_mass_mₑ": 5.4, "effective_density_of_valence_states_at_300_K_per_cm3": 3.2e+20, "valence_top_at": "R", "distance_to_the_next_valence_band_of_its_spin_eV": 0.0}, "ground_state": {"method": "r²SCAN+U", "program": "our DFT code", "energy_above_hull_meV_per_atom": 0, "magnetic_order_without_4f_moments": "antiferromagnetic"}, "notes_on_the_results": {"notes": ["Holes, whose edge lies at R: 0.92 mₑ in the ab plane and 850 along c, with a harmonic mean of 1.37. Their density-of-states mass, with all bands and valleys, is 5.44 mₑ. Two bands of one spin meet at the edge, to within 5 meV."], "on_the_method": {"known_error": "We have no test on magnets or on bands as narrow as its electrons', whose masses depend strongly on the functional and the U, and whose real carriers often hop as small polarons."}}, "run_times": {"this_property": ["Our DFT code, r²SCAN+U single point with band energies, 9 runs (48 atoms, 64 k-points, spin-polarised): from 70 s (bands at 46 k-points) to 3.7 min (bands at 160 k-points) on 16 vCPUs (AMD EPYC), summing to 25 min.", "BoltzTraP2, band interpolation and Boltzmann transport (48 atoms, 40 bands, 504 irreducible k-points): 10 s on 4 vCPUs (AMD EPYC).", "Together these used 6.6 vCPU-hours."]}}